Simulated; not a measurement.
{"formula": "GdCu3Fe4O12", "space_group": "Im-3", "property": "dielectric response", "method": {"name": "r²SCAN+U (U = 2.5 eV on Fe) finite displacements for the vibrations and the Born charges, by forces and Berry phases, and HSE06 perturbation theory for the electronic permittivity, at 0 K, in its magnetic order and averaged over that order's domains", "program": "dft", "known_error": "In our tests of this method on magnetic insulators in which HSE06 gave a value, most of them with a U, the electronic permittivity was typically 5% from the measured one (12 crystals, whose mean errors reached 10%), and the static one typically 7% (15, many measured at room temperature, whose mean errors reached 21%)."}, "notes": ["Perturbation theory here doesn't take r²SCAN with spin, so the electronic permittivity is HSE06's, on the same structure.", "The indices and the reflectance, at normal incidence, hold well below the gap and above the vibrations, and the polarisability is by Clausius and Mossotti's relation.", "Tensors have x along a and y in the plane of a and b, and a Born tensor is that of the atom at its site's listed position, with a row for each direction of the field.", "The listed frequencies are harmonic, at Γ and transverse, with each degenerate set given once. Stability away from Γ wasn't calculated.", "The remaining notes are on the crystal's structure and ground state.", "The measured crystal that matches it was made under high pressure, and may be only metastable at normal pressure.", "r²SCAN binds monovalent Cu in oxides too weakly against divalent Cu and the metal, by about 0.1 eV for each Cu atom in our test against measurement. So it makes Cu₂O unstable against CuO and Cu, though the real one is stable.", "In our tests on oxides, the gap in r²SCAN with a U missed measured ones by 0.5 eV on average, and was about as often too wide as too narrow.", "r²SCAN+U can choose the wrong magnetic order, or give one to a crystal that really has none."], "caution": "Some of these results are doubtful; see the notes after them.", "structure": {"cell": {"a": 7.379}, "sites": [["Gd", "2a", 0, 0, 0], ["Cu", "6b", 0, 0.5, 0.5], ["Fe", "8c", 0.25, 0.25, 0.25], ["O", "24g", 0, 0.1654, 0.3096]], "relaxed_in": "r²SCAN+U (U = 2.5 eV on Fe)", "starting_structure": "a measured one from the Crystallography Open Database"}, "values": {"static_permittivity": 24.8, "electronic_permittivity": 7.74, "ionic_permittivity": 17.0, "refractive_index": 2.78, "principal_refractive_indices": [2.782, 2.782, 2.782], "birefringence": 0.0, "reflectance_below_the_gap": 0.222, "electronic_polarisability_Å3_per_formula_unit": 33.2, "static_permittivity_tensor": [[24.8, 0, 0], [0, 24.8, 0], [0, 0, 24.8]], "electronic_permittivity_tensor": [[7.74, 0, 0], [0, 7.74, 0], [0, 0, 7.74]], "born_charges_e": [{"site": "Gd", "mean": 4.33}, {"site": "Cu", "mean": 2.01, "tensor": [[3.32, 0, 0], [0, 1.24, 0], [0, 0, 1.49]]}, {"site": "Fe", "mean": 4.54, "tensor": [[4.54, -0.79, 0.3], [0.3, 4.54, -0.79], [-0.79, 0.3, 4.54]]}, {"site": "O", "mean": -2.38, "tensor": [[-3.06, 0, 0], [0, -1.73, 0.61], [0, 0.86, -2.34]]}], "infrared_active_frequencies_cm-1": [80, 152, 175, 232, 280, 309, 336, 415, 492, 587, 604], "permittivity_that_each_adds": [5.86, 0.46, 0.03, 1.44, 4.0, 0.03, 0.3, 0.77, 4.0, 0.08, 0.04], "other_optical_frequencies_cm-1": [163, 209, 235, 346, 435, 460, 481, 486, 512, 565, 590, 599], "highest_polar_longitudinal_frequency_cm-1": 653}, "ground_state": {"method": "r²SCAN+U", "program": "dft", "energy_above_hull_meV_per_atom": 13, "magnetic_order": "antiferromagnetic"}, "notes_on_the_results": {"notes": ["Of the 17.0 that the ions add to the mean permittivity, 5.86 comes from the vibration at 80 cm⁻¹ (kinetic energy 66% Gd, 15% Fe and 10% Cu), 4.00 from that at 492 cm⁻¹ (86% O) and 4.00 from that at 280 cm⁻¹ (51% O and 43% Fe). The polar vibrations' mean frequency, weighted by what each adds and taken over inverse squares, is 128 cm⁻¹.", "The lowest optical vibration's kinetic energy is 66% Gd, 15% Fe and 10% Cu, and the highest one's 88% O and 11% Cu.", "Where the gap without exact exchange is narrow or closed, as it is here, HSE06's electronic permittivity can be far off.", "Whether it has a gap depends on its magnetic state, since it is a metal in at least one other that was tried.", "The structure's symmetry forbids piezoelectricity.", "For comparison, the crystal was relaxed again and calculated wholly in PBEsol, with a U of 3.5 eV on Fe. Its volume there is 0.8% smaller. Its gap on the k-mesh is then 0.65 eV. That gives a mean electronic permittivity of 15.34 and a static one of 34.5, with the lowest vibration at 79 cm⁻¹. That relaxation, and any run in PBEsol with phonons or Berry phases, count in this record's times, but not in its values."]}, "run_times": {"this_property": ["r²SCAN+U finite-difference Γ-point phonons with their ground state (40 atoms, 54 k-points, spin-polarised): 7.2 min on 16 vCPUs (AMD EPYC).", "r²SCAN+U single point with Berry-phase polarisation, 12 runs (40 atoms, 5×5×5 k-mesh, spin-polarised): 20 s to 2.9 min each on 16 vCPUs, summing to 25 min.", "HSE06 single point (40 atoms, 3×3×3 k-mesh, spin-polarised): 70 s on 16 vCPUs (AMD EPYC).", "HSE06 DFPT permittivity and Born charges with their ground state (40 atoms, 3×3×3 k-mesh, further k-points of its own for the field's response, spin-polarised): 8.1 min on 32 vCPUs (AMD EPYC).", "PBEsol+U single point (40 atoms, 3×3×3 k-mesh, spin-polarised): 17 s on 4 vCPUs (AMD EPYC).", "PBEsol+U single point, 2 runs (40 atoms, spin-polarised): 17 s (5×5×5 k-mesh) and 21 s (128 k-points) on 16 vCPUs (AMD EPYC).", "PBEsol+U relaxation (40 atoms, 54 k-points, spin-polarised, 5 steps): 22 s on 16 vCPUs (AMD EPYC).", "PBEsol+U single point with band energies, 2 runs (40 atoms, 5×5×5 k-mesh, spin-polarised): 21 s (bands at 12 k-points) and 32 s (bands at 32 k-points) on 16 vCPUs (AMD EPYC).", "PBEsol+U DFPT Γ-point phonons, permittivity and Born charges with their ground state (40 atoms, 5×5×5 k-mesh, further k-points of its own for the field's response, spin-polarised): 9.8 min on 16 vCPUs (AMD EPYC).", "Together these used 16 vCPU-hours."]}}